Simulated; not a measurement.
{"formula": "MgCd5Cl12", "space_group": "C2/m", "property": "relaxed structure and formation energy", "method": {"name": "r²SCAN+rVV10", "program": "dft", "known_error": "On layered crystals in our tests, it missed measured formation enthalpies by 0.08 eV per atom and volumes by 1.9% on average. Its competing phases and elements may have used any of our builds. Put on one zero, their energies agreed within 0.13 meV per atom in nine of ten, but about one magnetic run in fifty ended in another state."}, "notes": ["A learned potential took the relaxation's first steps, and DFT finished it. No distortion of lower symmetry was looked for, except any that an order of spins or orbitals brings, so the crystal may be unstable against one.", "The hull is built from a list of measured and predicted phases of these elements, in the same method. Most of those were relaxed by a learned potential and then loosely by DFT, which in a few left the potential's cell as it was.", "A label such as Cd1 counts that element's sites, in the structure's order.", "The formation energy is relative to hcp Mg, hcp Cd and Cl₂ molecules.", "Our list of phases has no other structure of this formula, so none was compared.", "The gap of a halide in r²SCAN+rVV10 is typically 25 to 35% too narrow, by our tests."], "caution": "Some of these results are doubtful; see the notes after them.", "values": {"formation_energy_eV_per_atom": -1.558, "energy_above_hull_meV_per_atom": 4, "cohesive_energy_eV_per_atom": 2.9, "band_gap_eV": 4.34, "density_g_per_cm3": 3.85, "volume_Å3_per_atom": 24.25, "magnetic_order": "none", "dimensions_of_bonding": 2, "is_polar": false, "nearest_neighbours_Å": {"Mg–Cl": 2.52, "Cd–Cl": 2.63}, "neighbours": {"Mg": "6 Cl at 2.52 Å [MgCl₆ octahedron]", "Cd1, Cd2 and Cd3": "6 Cl at 2.63 to 2.64 Å [CdCl₆ octahedron, angles 83 to 95°]", "Cl1 and Cl4": "3 Cd at 2.63 Å", "Cl2 and Cl3": "1 Mg at 2.52 Å and 2 Cd at 2.64 Å"}, "shortest_distances_of_other_pairs_Å": {"Cd–Cd": 3.8, "Mg–Cd": 3.8}, "lowest_mixture_of_other_formulas": [{"formula": "CdCl2", "space_group": "R-3m", "share_of_atoms": 0.833, "formation_energy_eV_per_atom": -1.429, "structure_is_from": "the Materials Project"}, {"formula": "MgCl2", "space_group": "R-3m", "share_of_atoms": 0.167, "formation_energy_eV_per_atom": -2.229, "structure_is_from": "the Materials Project"}], "energy_above_that_mixture_meV_per_atom": 4}, "structure": {"cell": {"a": 6.577, "b": 11.391, "c": 11.857, "beta": 79.35}, "sites": [["Mg", "2a", 0, 0, 0], ["Cd", "2d", 0, 0.5, 0.5], ["Cd", "4g", 0, 0.3333, 0], ["Cd", "4h", 0, 0.1667, 0.5], ["Cl", "4i", 0.2087, 0, 0.3753], ["Cl", "4i", 0.3595, 0, 0.8799], ["Cl", "8j", 0.1197, 0.1597, 0.1201], ["Cl", "8j", 0.2081, 0.3331, 0.3751]], "relaxed_in": "r²SCAN+rVV10", "before_relaxation": {"source": "a calculated one from the Alexandria database", "space_group": "C2/m", "cell": {"a": 6.678, "b": 11.584, "c": 12.927, "beta": 90.06}, "sites": [["Mg", "2a", 0, 0, 0], ["Cd", "2d", 0, 0.5, 0.5], ["Cd", "4g", 0, 0.3333, 0], ["Cd", "4h", 0, 0.1668, 0.5], ["Cl", "4i", 0.1664, 0, 0.3866], ["Cl", "4i", 0.318, 0, 0.8912], ["Cl", "8j", 0.1594, 0.1592, 0.1088], ["Cl", "8j", 0.1664, 0.3333, 0.3864]]}}, "notes_on_the_results": {"notes": ["Through its 6 Cl, Mg shares edges with 6 Cd. Through their 6 Cl, Cd1 and Cd3 each share edges with 6 Cd. Through its 6 Cl, Cd2 shares edges with 3 Mg and 3 Cd.", "The strongest bonds, judged by their lengths, form layers, and the shortest contact between those is Cl–Cl at 3.67 Å.", "No moments survive from a start with parallel spins.", "Whether the band gap is direct is left open, since the calculated cell is nearly 3 copies of a smaller one, whose bands it folds together."]}, "run_times": {"relaxation_and_ground_state": ["The learned potential PET-MAD, first guess at the structure, which DFT may not use (18 atoms): 12 s on 4 vCPUs (AMD EPYC).", "r²SCAN+rVV10 single point (18 atoms, 24 k-points, spin-polarised): 9 s on 16 vCPUs (Intel Xeon).", "r²SCAN+rVV10 relaxation, 3 runs (18 atoms): from 20 s (24 k-points, 8 steps) to 27 s (24 k-points, 2 steps) on 16 vCPUs (Intel Xeon), summing to 67 s.", "r²SCAN+rVV10 single point with band energies, 2 runs (18 atoms, 24 k-points): 8 s (bands at 43 k-points) and 15 s (bands at 67 k-points) on 16 vCPUs (AMD EPYC).", "Together these used 27 vCPU-minutes."]}}